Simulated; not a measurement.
{"title": "The residual resistivity of TaN (WC type) with H on sites of N, 2.9 for each 100 of all its sites, which is 6% of its N sites", "composition, at.%": {"Ta": 50.0, "N": 47.1, "H": 2.9}, "the perfect crystal": "TaN (WC type), P-6m2 (187)", "series": ["The residual resistivity of TaN (WC type) with H on sites of N", "The residual resistivity of TaN (WC type) with defects, about 3 for each 100 of all the crystal's sites", "The residual resistivity of nitrides with H on sites of N, about 3 for each 100 of all the crystal's sites"], "method": "The Kubo–Greenwood formula, summed by our own script on the levels and velocities of plane-wave PAW DFT in VASP 6.6.1, in r²SCAN, PBEsol and LDA, all on structures that PBEsol relaxed at 520 eV on 2×2×2 k-points. Each method has one self-consistent run on each cell, on 8 other inequivalent k-points, at 400 eV, with a Gaussian smearing of 0.1 eV and the PBE PAW datasets H, N and Ta. The runs have no spin, and no moments were tried. A periodic cell conducts perfectly by itself, so each one's conductivity, as a mean over directions, was summed with an added scattering rate η of 0.1 to 0.5 eV (a Lorentzian's half width), and fitted to 1/(ρ + aη) + cη. The result is the cells' mean ρ, and the extrapolation is our own. The atoms are at rest, so it leaves out phonons, as well as grain boundaries, surfaces, spin–orbit coupling and localisation beyond the cell.", "structures found by": "Three supercells of different shapes each had 102 Ta and 102 N sites. In each, 6 random N atoms were replaced by H. Each cell was shaken and relaxed on the learned potential PET-MAD, and PBEsol then relaxed its atoms and its cell. The disorder is frozen in, and wasn't annealed. We didn't calculate whether the crystal would hold so much, or would hold it in this form, so a real film may instead have other defects, clusters or a second phase.", "our tests": "We compared about 680 of our results with about 3 defects for each 100 sites, in PBEsol, with the dilute limit by another method and program, which they needn't match exactly. In hosts with ample carriers, about 530 defects with no spin gave a median of 0.99 times that limit, with four fifths between 0.78 and 1.22 times, and all between 0.3 and 2.5. Another 70 weak scatterers, whose limit is under 5 µΩ·cm, gave 0.8 to 2.3 times, and 34 that were run with spin 0.2 to 1.9. In semimetals and other hosts with few carriers, 46 gave 0.1 to 3.3 times. That leaves out the cases that we call unresolved and ten whose guests lay in another place, and no larger amount was compared. The functionals share these errors, so their spread is no bound on them.", "lab check": "This method narrowly passed its lab check on crystals. r²SCAN (or PBEsol, for three with moments) was off by a factor of 1.32 on average, where our limit for passing is 1.35, against the measured residual resistivities of 21 crystals with 2 to 26% of vacancies or solutes. It gave 0.6 to 1.3 times the measured value, but 3.5 times for one nitride whose perfect crystal is unstable. It put in the right order all ten pairs that differ only in amount, and whose measured values differ by over 20%. None had interstitials or exchanged atoms, and none was of NiAl, TiN, Ru, Mo, Rh or Ir.", "doubts": ["Some of these results are doubtful; see the notes after them."], "the methods' range, as % of their mean": 6, "each element's rough share of the states at the Fermi level within the atoms' spheres, in r²SCAN, %": {"Ta": 92, "N": 8, "H": 1}, "the first cell": {"vectors, Å": [[8.778, -0.004, -8.62], [5.851, 10.14, 5.75], [7.306, -7.59, 8.607]], "atoms, Å": [["H", 2.89, 3.44, 1.44], ["H", 13.66, -4.02, 1.39], ["H", 8.88, 3.48, -1.44], ["H", 14.83, -1.76, -1.42], ["H", 5.84, 8.4, 4.31], ["H", 10.61, -3.84, -1.42], ["N", 1.46, 0.85, 1.44], ["N", 7.32, -4.23, 7.16], ["N", 5.84, -1.69, 4.31], ["N", 4.38, 0.83, -1.45], ["N", 4.39, 0.84, 1.43], ["N", 4.38, 0.85, 4.31], ["N", 10.23, -4.22, 4.3], ["N", 10.24, -4.22, 7.16], ["N", 8.76, -1.68, 1.44], ["N", 8.77, -1.68, 4.3], ["N", 8.77, -1.68, 7.17], ["N", 7.31, 0.83, -4.31], ["N", 7.3, 0.83, -1.44], ["N", 7.3, 0.84, 1.44], ["N", 7.31, 0.85, 4.3], ["N", 7.3, 0.85, 7.18], ["N", 5.84, 3.37, 1.44], ["N", 5.85, 3.39, 4.31], ["N", 4.38, 5.92, 4.32], ["N", 13.14, -4.21, 4.28], ["N", 5.86, 3.37, -1.45], ["N", 11.7, -1.65, -1.44], ["N", 11.69, -1.65, 1.44], ["N", 11.69, -1.68, 4.3], ["N", 11.7, -1.69, 7.17], ["N", 11.69, -1.68, 10.04], ["N", 10.23, 0.83, -4.31], ["N", 10.24, 0.84, -1.44], ["N", 10.23, 0.84, 1.44], ["N", 10.23, 0.85, 4.3], ["N", 10.23, 0.85, 7.18], ["N", 10.22, 0.85, 10.04], ["N", 8.76, 3.38, 1.44], ["N", 8.77, 3.38, 4.31], ["N", 8.76, 3.38, 7.18], ["N", 7.3, 5.9, 1.44], ["N", 7.31, 5.91, 4.31], ["N", 7.31, 5.91, 7.19], ["N", 16.11, -4.23, 1.43], ["N", 8.77, 3.39, -4.29], ["N", 14.63, -1.67, 1.43], ["N", 14.61, -1.68, 4.3], ["N", 14.61, -1.67, 7.18], ["N", 13.16, 0.85, -1.44], ["N", 13.15, 0.86, 1.44], ["N", 13.15, 0.85, 4.31], ["N", 13.15, 0.84, 7.18], ["N", 13.15, 0.85, 10.04], ["N", 11.7, 3.39, -4.31], ["N", 11.7, 3.38, -1.44], ["N", 11.7, 3.38, 1.44], ["N", 11.69, 3.38, 4.31], ["N", 11.69, 3.38, 7.18], ["N", 11.69, 3.39, 10.04], ["N", 10.24, 5.93, -1.43], ["N", 10.24, 5.92, 1.44], ["N", 10.23, 5.91, 4.31], ["N", 10.23, 5.92, 7.18], ["N", 10.24, 5.92, 10.04], ["N", 8.78, 8.44, 4.31], ["N", 2.92, -1.69, 1.44], ["N", 17.55, -1.67, 1.44], ["N", 17.54, -1.67, 4.31], ["N", 16.09, 0.85, 1.43], ["N", 16.08, 0.85, 4.3], ["N", 16.08, 0.85, 7.17], ["N", 8.78, 8.44, 1.43], ["N", 14.62, 3.38, -1.44], ["N", 14.62, 3.37, 1.43], ["N", 14.61, 3.37, 4.31], ["N", 14.6, 3.37, 7.19], ["N", 14.62, 3.39, 10.05], ["N", 8.77, -6.75, 7.16], ["N", 13.16, 5.91, -1.43], ["N", 13.15, 5.92, 1.43], ["N", 13.16, 5.91, 4.31], ["N", 13.14, 5.92, 7.19], ["N", 7.3, -4.23, 4.3], ["N", 11.7, 8.44, 1.44], ["N", 5.85, -1.7, -1.44], ["N", 5.85, -1.69, 1.43], ["N", 19.0, 0.86, 4.31], ["N", 11.69, 8.45, -1.43], ["N", 17.55, 3.37, 1.42], ["N", 17.55, 3.36, 4.28], ["N", 17.53, 3.39, 7.17], ["N", 11.69, -6.76, 4.3], ["N", 16.09, 5.91, 1.44], ["N", 10.2, -4.22, 1.43], ["N", 14.62, 8.46, -1.43], ["N", 8.77, -1.69, -4.31], ["N", 8.78, -1.69, -1.43], ["N", 20.47, 3.39, 4.29], ["N", 14.61, -6.73, 1.43], ["N", 13.17, -4.22, -1.46], ["N", 11.69, -1.69, -4.32], ["Ta", 16.07, -7.57, 0.0], ["Ta", 5.84, -5.05, 5.73], ["Ta", 4.38, -2.53, 2.87], ["Ta", 8.76, 10.12, 2.87], ["Ta", 2.91, 0.0, 0.0], ["Ta", 2.92, 0.01, 2.87], ["Ta", 8.76, -5.07, 2.86], ["Ta", 8.77, -5.07, 5.73], ["Ta", 8.77, -5.07, 8.6], ["Ta", 7.32, -2.55, 0.0], ["Ta", 7.3, -2.53, 2.87], ["Ta", 7.32, -2.54, 5.74], ["Ta", 13.15, -7.58, 2.86], ["Ta", 5.85, -0.01, -2.88], ["Ta", 5.85, -0.01, 0.0], ["Ta", 5.84, 0.0, 2.87], ["Ta", 5.84, 0.02, 5.74], ["Ta", 4.4, 2.51, -0.02], ["Ta", 4.39, 2.53, 2.87], ["Ta", 19.0, -2.5, 2.88], ["Ta", 11.61, -5.04, -0.07], ["Ta", 11.66, -5.07, 2.84], ["Ta", 11.69, -5.06, 5.72], ["Ta", 10.24, -2.52, -2.86], ["Ta", 10.25, -2.5, 0.01], ["Ta", 10.23, -2.54, 2.87], ["Ta", 10.23, -2.53, 5.74], ["Ta", 10.24, -2.51, 8.61], ["Ta", 8.77, -0.01, -5.75], ["Ta", 8.77, 0.01, -2.87], ["Ta", 8.77, 0.01, 0.0], ["Ta", 8.77, 0.0, 2.87], ["Ta", 8.76, 0.0, 5.74], ["Ta", 8.76, 0.0, 8.61], ["Ta", 7.29, 2.52, -2.89], ["Ta", 7.29, 2.52, 0.0], ["Ta", 7.31, 2.54, 2.87], ["Ta", 7.3, 2.54, 5.74], ["Ta", 5.85, 5.05, 0.0], ["Ta", 5.83, 5.07, 2.88], ["Ta", 5.85, 5.09, 5.75], ["Ta", 14.64, -5.04, -0.03], ["Ta", 14.63, -5.06, 2.86], ["Ta", 13.13, -2.54, -2.87], ["Ta", 13.16, -2.54, 0.0], ["Ta", 13.15, -2.51, 2.85], ["Ta", 13.17, -2.54, 5.72], ["Ta", 11.7, 0.0, -2.87], ["Ta", 11.71, 0.01, 0.0], ["Ta", 11.69, 0.01, 2.87], ["Ta", 11.69, 0.0, 5.74], ["Ta", 11.69, 0.01, 8.61], ["Ta", 11.68, 0.0, 11.48], ["Ta", 10.23, 2.52, -5.73], ["Ta", 10.24, 2.52, -2.87], ["Ta", 10.24, 2.53, -0.01], ["Ta", 10.23, 2.54, 2.87], ["Ta", 10.23, 2.53, 5.74], ["Ta", 10.23, 2.54, 8.61], ["Ta", 16.08, -2.5, 5.74], ["Ta", 8.77, 5.09, 0.0], ["Ta", 8.77, 5.06, 2.87], ["Ta", 8.77, 5.07, 5.74], ["Ta", 8.76, 5.07, 8.62], ["Ta", 7.33, 7.59, 2.87], ["Ta", 7.32, 7.6, 5.75], ["Ta", 16.12, -2.55, 0.0], ["Ta", 16.08, -2.53, 2.87], ["Ta", 14.62, 0.01, 0.0], ["Ta", 14.62, 0.0, 2.86], ["Ta", 14.61, 0.01, 5.74], ["Ta", 14.61, 0.01, 8.61], ["Ta", 13.16, 2.54, -2.88], ["Ta", 13.16, 2.54, 0.0], ["Ta", 13.15, 2.53, 2.87], ["Ta", 13.15, 2.53, 5.74], ["Ta", 13.15, 2.54, 8.62], ["Ta", 13.15, 2.55, 11.49], ["Ta", 11.69, 5.06, -2.87], ["Ta", 11.69, 5.07, 0.0], ["Ta", 11.7, 5.07, 2.88], ["Ta", 11.69, 5.07, 5.74], ["Ta", 11.69, 5.07, 8.61], ["Ta", 10.24, 7.6, 0.0], ["Ta", 10.24, 7.6, 2.88], ["Ta", 10.23, 7.61, 5.75], ["Ta", 17.54, 0.01, 2.87], ["Ta", 17.54, 0.02, 5.74], ["Ta", 16.08, 2.53, -0.01], ["Ta", 16.08, 2.54, 2.87], ["Ta", 16.07, 2.54, 5.74], ["Ta", 16.08, 2.54, 8.61], ["Ta", 14.62, 5.07, 0.0], ["Ta", 14.61, 5.05, 2.88], ["Ta", 14.59, 5.04, 5.75], ["Ta", 13.15, 7.6, -2.87], ["Ta", 13.16, 7.61, 0.0], ["Ta", 13.18, 7.59, 2.88], ["Ta", 19.02, 2.53, 2.86], ["Ta", 19.01, 2.56, 5.73], ["Ta", 17.56, 5.05, 2.87], ["Ta", 16.08, 7.6, 0.0]]}, "notes_on_the_results": {"doubts": ["The perfect crystal should give zero, but gives 270 µΩ·cm in r²SCAN, 180 µΩ·cm in PBEsol and 180 µΩ·cm in LDA, as the fit can take low transitions between a crystal's own bands for scattering. So the method may not resolve this value, which could be much too high.", "The perfect crystal has few or slow carriers, which so few k-points sample poorly, so with few or weak defects the value may be off severalfold."]}, "run_times": ["relaxations with the learned potential PET-MAD, and not DFT, 4 runs (204 atoms): 33 to 51 s each on 4 vCPUs (AMD EPYC).", "PBEsol relaxation, in VASP, 6 runs (204 atoms): 914 to 3,777 s each on 32 vCPUs (AMD EPYC).", "r²SCAN single point with optical matrix elements, in VASP, 6 runs (204 atoms): 1,027 to 1,804 s each on 32 vCPUs (AMD EPYC, Intel Xeon).", "PBEsol single point with optical matrix elements, in VASP, 6 runs (204 atoms): 705 to 1,426 s each on 32 vCPUs (AMD EPYC, Intel Xeon).", "LDA single point with optical matrix elements, in VASP, 6 runs (204 atoms): 591 to 1,014 s each on 32 vCPUs (AMD EPYC, Intel Xeon)."]}